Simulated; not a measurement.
{"formula": "Ba2HgS5", "space_group": "Pnma", "property": "the band gap in LAK, TASK, mTASK or HLE17, semilocal stand-ins for a hybrid", "method": {"name": "a meta-GGA made for gaps, starting from the crystal as relaxed in r²SCAN+rVV10", "program": "VASP 6.6.1", "settings": {"functional": "TASK"}, "run_in": "TASK", "in_general": "Each meta-GGA is self-consistent on the ground state's structure and magnetic order, without spin–orbit coupling. Against measured gaps, our mean signed errors for s–p semiconductors and for insulators over 4.5 eV were: TASK +0.1 and −0.5 eV, mTASK +0.4 and +0.5, LAK −0.2 and −2.4, HLE17 −0.3 and −1.7, and r²SCAN −0.6 and −2.5. All were low for oxides with empty d shells, and TASK averaged −0.7 in oxides and fluorides. VASP gives the levels, and our own scripts find the band edges. Any check in GPAW calls Libxc through a wrapper of our own for LAK and HLE17, and makes some of its PAW files afresh."}, "values": {"band_gap_in_TASK_in_eV": 2.46, "excess_of_the_least_direct_gap_over_the_band_gap_in_TASK_in_eV": 0}, "structure": {"cell": {"a": 12.203, "b": 8.611, "c": 8.334}, "sites": [["Ba", "8d", 0.1878, 0.0067, 0.1431], ["Hg", "4c", 0.4915, 0.25, 0.9845], ["S", "4c", 0.1771, 0.25, 0.4448], ["S", "4c", 0.3056, 0.25, 0.9097], ["S", "4c", 0.4725, 0.25, 0.4296], ["S", "8d", 0.068, 0.5499, 0.8024]], "relaxed_in": "r²SCAN+rVV10", "starting_structure": "a measured one from the Crystallography Open Database"}, "notes_on_the_results": {"notes": ["Band gap in TASK, by VASP, on the structure that r²SCAN+rVV10 gave: 2.46 eV, direct, at a point near k = (0, 0, 0.42). Here k is in the reciprocal axes of the conventional cell.", "Band gap in r²SCAN+rVV10 itself, by our DFT code in the ground state: 1.90 eV, direct, at a point near k = (0, 0, 0.42)."]}, "run_times": {"this_calculation": ["VASP, TASK ground state and band-edge search (32 atoms, 18 k-points): 48 min on 16 vCPUs (AMD EPYC)."]}}